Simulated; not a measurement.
{"formula": "CsKPuF6", "space_group": "P-31c", "property": "orbital make-up of the electronic states", "method": {"name": "r²SCAN+U (U = 1 eV on Pu), with Löwdin's projections of the states", "program": "dft", "known_error": "We haven't tested it with a U on an f shell, and without a U another choice of orbitals often changes a share by 10 to 60% of itself, and typically moves a centre by 0.1 eV, or by 0.3 for an early metal's d and 0.7 for a metal's p."}, "notes": ["The DFT code projects the states on free atoms' orbitals, made orthogonal by Löwdin's method, and our own script averages over energy, so counts and shares are approximate.", "A shell's centre is the mean energy of the middle 80% of its filled states, over all its element's atoms, and its marks are the means around their 10% and 90% points. Its count includes its share of the bonds, so a formally empty shell has one too.", "What a shell has below the lowest energy that is counted, as in the 2s bands of N, O and F, is left out, so its count can be short.", "Energies are from the valence-band top, and states are counted down to −12 eV, or −17 for Cs 5p and K 3p. A shell may have gaps between its marks, so its centre is a mean and needn't be a level. Weight in a distant band can pull a mark far out, and the centre too.", "The U lowers the filled states of the shell that it acts on and raises the empty ones, so these figures depend on its size.", "In reality the 5f states of Pu are much changed by spin–orbit coupling and by correlation, which are left out, so their figures are only a rough guide.", "The shares of the highest filled and the lowest empty state are means over any states that are degenerate with them. Those within 0.3 eV can differ, since a flatter band nearby can outweigh that state.", "The rest of the states lies in shells that aren't named, such as most elements' outer s, or in no orbital, as between the atoms. Most metals' empty p shells aren't projected on, so their neighbours' counts and shares take in part of that weight.", "The empty d shell of Cs isn't projected on, so the other atoms' shares take in part of that weight.", "The d shell of Pu is wide enough to take in part of the neighbours' states, so its weight in the filled states can be too high.", "These states are calculated without spin–orbit coupling, which would split Cs 5p.", "The remaining notes are on the crystal's structure and ground state.", "With spin–orbit coupling a gap in r²SCAN+U is usually too narrow, so it needn't be nearer the real one than the gap without.", "r²SCAN+U can choose the wrong magnetic order, or give one to a crystal that really has none."], "caution": "The crystal's structure or ground state is in some doubt; see the notes after the results.", "values": {"filled_shells": {"Cs 5p": {"electrons_per_atom": 6.0, "centre_eV": -6.03, "lower_mark_eV": -6.1, "upper_mark_eV": -5.1}, "K 3p": {"electrons_per_atom": 6.0, "centre_eV": -11.18, "lower_mark_eV": -11.2, "upper_mark_eV": -11.1}, "Pu 6d": {"electrons_per_atom": 1.1, "centre_eV": -3.59, "lower_mark_eV": -4.3, "upper_mark_eV": -3.3}, "Pu 5f": {"electrons_per_atom": 4.6, "centre_eV": -1.15, "lower_mark_eV": -3.2, "upper_mark_eV": 0.0}, "F 2p": {"electrons_per_atom": 5.6, "centre_eV": -2.95, "lower_mark_eV": -3.9, "upper_mark_eV": -2.3}}, "shares_within_0.3_eV_of_the_valence_band_top_percent": {"Pu 5f": 77, "F 2p": 20, "the rest": 2}, "shares_within_0.3_eV_of_the_conduction_band_bottom_percent": {"Pu 5f": 91, "F 2p": 7, "the rest": 2}, "shares_of_the_highest_filled_state_percent": {"Pu 5f": 79, "F 2p": 19, "the rest": 2}, "shares_of_the_lowest_empty_state_percent": {"Pu 5f": 92, "F 2p": 6, "the rest": 2}, "other_spins_edge_below_the_valence_band_top_eV": 2.12, "other_spins_edge_above_the_conduction_band_bottom_eV": 0.99, "top_and_bottom_have_opposite_spins": false}, "structure": {"cell": {"a": 6.672, "c": 11.419}, "sites": [["Cs", "2b", 0, 0, 0], ["K", "2c", "1/3", "2/3", 0.25], ["Pu", "2d", "2/3", "1/3", 0.25], ["F", "12i", 0.0532, 0.4002, 0.6482]], "relaxed_in": "r²SCAN+U (U = 1 eV on Pu)", "starting_structure": "a calculated one from the Alexandria database"}, "ground_state": {"method": "r²SCAN+U", "program": "dft", "energy_above_hull_meV_per_atom": 69, "magnetic_order": "ferromagnetic", "kind_of_order_is_decided_in_this_method": false}, "notes_on_the_results": {"notes": ["The highest energy at which Cs 5p holds most of the states is −5.99 eV, and the next band begins 1.90 eV above that. The highest energy at which K 3p holds most of the states is −11.14 eV, and the next band begins 5.05 eV above that.", "The remaining notes are on the crystal's structure and ground state.", "The ground state's moments on plutonium are the spins alone, without the orbital moments that spin–orbit coupling brings. The real moments on plutonium, and their order, may be quite different, or they may vanish.", "The magnetic order is undecided, since the lowest states are too close to rank with confidence.", "An order of the f orbitals strains the crystal by up to 1.4% and shifts atoms by up to 0.05 Å, which is averaged out in the structure that is given.", "The electrons with a U may settle in several states, and this is the lowest that a search found in this cell. An order of f orbitals can distort a crystal far more here than it really does."]}, "run_times": {"this_property": ["r²SCAN+U single point with density of states (18 atoms, 75 k-points, 500-point k-mesh for the density of states, spin-polarised): 2.9 min on 16 vCPUs (Intel Xeon)."]}}